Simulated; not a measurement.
{"material": "amorphous ZrO₂ on Ge", "family": "amorphous insulators on silicon, germanium and other cubic channels", "design": {"channel": "Ge", "host": "Zr", "guest": "Zr", "share": 0.4, "nitrogen": 0}, "what": "one periodic stack of amorphous ZrO₂ and Ge(001), with two interfaces", "formula": "Zr41Ge88O98", "method": "A stack is periodic, with two abrupt interfaces on Ge(001), and has no native oxide, interlayer, hydrogen or fixed charge. The insulator has just enough extra anions to take the electrons of the faces' cut bonds. The insulator was melted and quenched between the faces by the learned potential PET-MAD, with every mass set to 25 u, under restraints that keep the channel whole, its back bonds free of anions, the anions apart and the film unpolarised. Then r²SCAN relaxed it for up to about eight steps at one k-point, with the channel's inner planes held, and lined up the two sides by the potentials at their atoms. The insulator's edges are medians over 6 cells of the glass alone, which PET-MAD quenched and r²SCAN relaxed. They are from PBE0 with 1/ε∞ of exact exchange, in one snapshot of PET-MAD's zero-point and 300 K vibrations. The channel's edges are HSE06's at r²SCAN's lattice, with the valence edge raised as spin–orbit coupling raises r²SCAN's. The code is our DFT code, but for the channel's lattice and spin–orbit shift and the glass's ε∞, which are VASP's.", "check_against_measurements": {"summary": "This method failed its check, against internal photoemission from one group on 12 channels and photoemission from seven groups on silicon. Between channels, a change in the insulator's conduction edge over the channel's valence edge was 0.68 eV off (root mean square), where 0.5 was allowed and predicting no change gives 0.70. A change of insulator was 0.69 eV off for electrons, against 0.64, and 0.87 for holes, against 0.92. Without silica, both were about twice as far off as predicting no change. Against internal photoemission, the conduction edges of insulators other than silica lay 0.5 eV too low on silicon, on average, and 0.5 eV too high on germanium. Barriers for holes were 0.7 eV too high on average, and Al₂O₃'s and HfO₂'s on silicon 0.9 to 2.3 eV too high. Nine of the alloy channels weren't compared, SiGe among them. The channel's gap, which the barrier for electrons subtracts, is unchecked, as are the density, the permittivity and the bonds.", "properties": {}}, "caveats": ["The potential feels no long-range field, and it sets where the ions near the interface end up, and so the interface's dipole. Melting eight pairs again in r²SCAN moved their mean barriers by up to 0.7 eV, and the standard errors leave that out.", "A stack has a gap if r²SCAN gives it over 0.3 eV at its one k-point. The others are averaged in, and the mean is unsound if they are the majority.", "By our own rule, a cell is partly crystallised if its cations' strongest Bragg peak is over half a perfect crystal's. Glassy ones have 0.15 to 0.4 of it, and some lie between.", "The hybrid's gaps of these glasses can miss those of real films by about 2 eV either way. Silica's is 9.9 eV against a measured 8.9 (Afanas'ev and Stesmans, 2000)."], "this_stack": {"electron_barrier_ev": 2.385, "hole_barrier_ev": 2.445, "r2scan_gap_at_one_k_point_ev": 0.54}, "mean_of_all_stacks": {"electron_barrier_ev": 1.911, "hole_barrier_ev": 2.918, "percent_with_a_gap": 100.0}, "partly_crystallised": false, "strongest_bragg_peak_of_the_cations": 0.228, "mean_atom_of_the_channel_faces": {"bonds_to_insulator_anions": 2.0, "bonds_to_insulator_cations": 0.0, "bonds_along_the_face": 0.0, "share_with_under_four_bonds": 0.062}, "largest_force_left_ev_angstrom": 0.257, "quench_ps": 13.8, "structure_from_learned_potential": {"lattice_angstrom": [[11.361, 0.0, 0.0], [0.0, 11.361, 0.0], [0.0, 0.0, 31.557]], "sites_fractional": [["Ge", 0.0272, 0.026, 0.447], ["Ge", 0.2179, 0.2478, 0.4503], ["Ge", 0.0055, 0.5672, 0.473], ["Ge", 0.3081, 0.7645, 0.4515], ["Ge", 0.5184, 0.9998, 0.4509], ["Ge", 0.8306, 0.3039, 0.4501], ["Ge", 0.5307, 0.5144, 0.4428], ["Ge", 0.7281, 0.7282, 0.4548], ["Ge", 0.0992, 0.3907, 0.4076], ["Ge", 0.3792, 0.1342, 0.4106], ["Ge", 0.1446, 0.874, 0.4102], ["Ge", 0.3888, 0.6235, 0.3996], ["Ge", 0.6486, 0.3649, 0.4075], ["Ge", 0.8849, 0.1344, 0.4031], ["Ge", 0.6379, 0.8753, 0.4049], ["Ge", 0.8828, 0.6231, 0.4106], ["Ge", 0.0063, 0.2538, 0.3575], ["Ge", 0.2579, 0.0041, 0.3625], ["Ge", 0.0061, 0.753, 0.3644], ["Ge", 0.2463, 0.4974, 0.3615], ["Ge", 0.5046, 0.2534, 0.3627], ["Ge", 0.7574, 0.004, 0.3609], ["Ge", 0.5078, 0.7577, 0.3586], ["Ge", 0.7565, 0.5019, 0.3615], ["Ge", 0.125, 0.125, 0.315], ["Ge", 0.375, 0.375, 0.315], ["Ge", 0.125, 0.625, 0.315], ["Ge", 0.375, 0.875, 0.315], ["Ge", 0.625, 0.125, 0.315], ["Ge", 0.875, 0.375, 0.315], ["Ge", 0.625, 0.625, 0.315], ["Ge", 0.875, 0.875, 0.315], ["Ge", 0.0, 0.0, 0.27], ["Ge", 0.25, 0.25, 0.27], ["Ge", 0.0, 0.5, 0.27], ["Ge", 0.25, 0.75, 0.27], ["Ge", 0.5, 0.0, 0.27], ["Ge", 0.75, 0.25, 0.27], ["Ge", 0.5, 0.5, 0.27], ["Ge", 0.75, 0.75, 0.27], ["Ge", 0.125, 0.375, 0.225], ["Ge", 0.375, 0.125, 0.225], ["Ge", 0.125, 0.875, 0.225], ["Ge", 0.375, 0.625, 0.225], ["Ge", 0.625, 0.375, 0.225], ["Ge", 0.875, 0.125, 0.225], ["Ge", 0.625, 0.875, 0.225], ["Ge", 0.875, 0.625, 0.225], ["Ge", 0.0, 0.25, 0.18], ["Ge", 0.25, 0.0, 0.18], ["Ge", 0.0, 0.75, 0.18], ["Ge", 0.25, 0.5, 0.18], ["Ge", 0.5, 0.25, 0.18], ["Ge", 0.75, 0.0, 0.18], ["Ge", 0.5, 0.75, 0.18], ["Ge", 0.75, 0.5, 0.18], ["Ge", 0.125, 0.125, 0.135], ["Ge", 0.375, 0.375, 0.135], ["Ge", 0.125, 0.625, 0.135], ["Ge", 0.375, 0.875, 0.135], ["Ge", 0.625, 0.125, 0.135], ["Ge", 0.875, 0.375, 0.135], ["Ge", 0.625, 0.625, 0.135], ["Ge", 0.875, 0.875, 0.135], ["Ge", 0.9939, 0.0083, 0.0886], ["Ge", 0.2549, 0.2465, 0.0889], ["Ge", 0.9998, 0.499, 0.0875], ["Ge", 0.2522, 0.7509, 0.0898], ["Ge", 0.5013, 0.0033, 0.0875], ["Ge", 0.747, 0.2549, 0.0862], ["Ge", 0.4964, 0.5052, 0.0898], ["Ge", 0.7572, 0.7444, 0.0896], ["Ge", 0.1296, 0.3724, 0.0449], ["Ge", 0.3816, 0.1315, 0.0394], ["Ge", 0.1318, 0.8845, 0.0488], ["Ge", 0.3757, 0.6306, 0.043], ["Ge", 0.6192, 0.3877, 0.0428], ["Ge", 0.874, 0.1353, 0.0383], ["Ge", 0.6401, 0.8798, 0.0474], ["Ge", 0.8791, 0.6243, 0.0395], ["Ge", 0.0331, 0.2332, 0.9952], ["Ge", 0.2392, 0.0105, 0.9984], ["Ge", 0.999, 0.7781, 0.0028], ["Ge", 0.258, 0.4922, 0.0003], ["Ge", 0.4767, 0.2914, 0.9944], ["Ge", 0.7733, 0.9811, 0.9955], ["Ge", 0.5256, 0.7478, 0.003], ["Ge", 0.7246, 0.5256, 0.9948], ["O", 0.5889, 0.2404, 0.8618], ["O", 0.3564, 0.1719, 0.5865], ["Zr", 0.6595, 0.8279, 0.8224], ["O", 0.5217, 0.6065, 0.5814], ["O", 0.2853, 0.6729, 0.7311], ["Zr", 0.1363, 0.8362, 0.6206], ["O", 0.0566, 0.2205, 0.5609], ["O", 0.5182, 0.8215, 0.9539], ["O", 0.6088, 0.0519, 0.4927], ["O", 0.8467, 0.2356, 0.5911], ["Zr", 0.8518, 0.7945, 0.6461], ["Zr", 0.0895, 0.1627, 0.902], ["Zr", 0.9668, 0.0986, 0.6012], ["O", 0.7838, 0.1125, 0.8299], ["O", 0.769, 0.2133, 0.9114], ["Zr", 0.6795, 0.7718, 0.9176], ["O", 0.0474, 0.588, 0.7221], ["Zr", 0.162, 0.6683, 0.9084], ["O", 0.9105, 0.9021, 0.9851], ["Zr", 0.2226, 0.1535, 0.5462], ["O", 0.9491, 0.8652, 0.7166], ["Zr", 0.4648, 0.3612, 0.8116], ["O", 0.3893, 0.3703, 0.8697], ["Zr", 0.5104, 0.225, 0.6221], ["Zr", 0.3955, 0.5397, 0.6198], ["Zr", 0.7114, 0.5676, 0.81], ["O", 0.0638, 0.2793, 0.8527], ["Zr", 0.4033, 0.8945, 0.9062], ["O", 0.6089, 0.2044, 0.5721], ["O", 0.7528, 0.7715, 0.5079], ["O", 0.077, 0.7483, 0.7863], ["O", 0.2487, 0.9067, 0.6725], ["O", 0.6364, 0.3037, 0.7796], ["Zr", 0.692, 0.3578, 0.895], ["O", 0.9721, 0.415, 0.6738], ["O", 0.3294, 0.1858, 0.6702], ["O", 0.88, 0.5389, 0.7815], ["O", 0.617, 0.6232, 0.4691], ["Zr", 0.9483, 0.3796, 0.5632], ["O", 0.645, 0.2476, 0.6663], ["O", 0.3906, 0.1907, 0.8183], ["O", 0.8037, 0.3356, 0.7215], ["O", 0.7353, 0.0749, 0.7314], ["Zr", 0.2967, 0.3209, 0.7054], ["O", 0.932, 0.3051, 0.7888], ["O", 0.3541, 0.5126, 0.8027], ["Zr", 0.198, 0.6084, 0.779], ["Zr", 0.8132, 0.3362, 0.649], ["Zr", 0.0923, 0.544, 0.6512], ["O", 0.7633, 0.8965, 0.8727], ["O", 0.3606, 0.3895, 0.9792], ["O", 0.9943, 0.7048, 0.4972], ["O", 0.3306, 0.9376, 0.8499], ["O", 0.0193, 0.7086, 0.6405], ["Zr", 0.9266, 0.8353, 0.5309], ["Zr", 0.9433, 0.8668, 0.9097], ["O", 0.6806, 0.4775, 0.669], ["Zr", 0.723, 0.1243, 0.5362], ["O", 0.4225, 0.8752, 0.4682], ["Zr", 0.3141, 0.0395, 0.6353], ["O", 0.3115, 0.7081, 0.5057], ["O", 0.1097, 0.0525, 0.8299], ["O", 0.4522, 0.3835, 0.6403], ["O", 0.7169, 0.673, 0.8613], ["Zr", 0.6497, 0.7229, 0.5699], ["O", 0.8386, 0.7355, 0.9327], ["O", 0.9225, 0.1643, 0.6605], ["O", 0.0793, 0.8475, 0.5627], ["O", 0.5492, 0.6969, 0.8003], ["O", 0.7787, 0.748, 0.7833], ["O", 0.4857, 0.0714, 0.7363], ["O", 0.8332, 0.7695, 0.5823], ["O", 0.6745, 0.7313, 0.6341], ["O", 0.2929, 0.9325, 0.955], ["O", 0.5008, 0.0457, 0.6424], ["O", 0.0644, 0.7692, 0.9517], ["O", 0.5771, 0.9774, 0.8133], ["O", 0.067, 0.4694, 0.5956], ["O", 0.1592, 0.5395, 0.4701], ["O", 0.7186, 0.9681, 0.9434], ["Zr", 0.0751, 0.1868, 0.7917], ["O", 0.4405, 0.3577, 0.74], ["O", 0.2734, 0.9496, 0.7698], ["Zr", 0.1816, 0.8856, 0.818], ["O", 0.638, 0.536, 0.7469], ["O", 0.0969, 0.4576, 0.7877], ["O", 0.6354, 0.6507, 0.9776], ["O", 0.9778, 0.9395, 0.6385], ["O", 0.5247, 0.833, 0.7036], ["O", 0.528, 0.2644, 0.9429], ["O", 0.8299, 0.451, 0.6022], ["Zr", 0.9861, 0.4367, 0.839], ["O", 0.571, 0.4878, 0.8416], ["Zr", 0.4302, 0.6404, 0.8416], ["O", 0.8483, 0.0141, 0.5618], ["O", 0.281, 0.7205, 0.8195], ["Zr", 0.6883, 0.08, 0.8828], ["O", 0.8064, 0.4357, 0.8527], ["O", 0.9474, 0.4577, 0.5061], ["O", 0.189, 0.5611, 0.9582], ["Zr", 0.6428, 0.6378, 0.6897], ["O", 0.2948, 0.0103, 0.5226], ["O", 0.2516, 0.6765, 0.6385], ["Zr", 0.291, 0.4968, 0.5099], ["O", 0.444, 0.4626, 0.4847], ["O", 0.3318, 0.7067, 0.8983], ["O", 0.2544, 0.3045, 0.503], ["O", 0.5442, 0.8509, 0.5545], ["O", 0.2609, 0.1494, 0.9058], ["O", 0.2376, 0.4556, 0.672], ["O", 0.7985, 0.2478, 0.5019], ["Zr", 0.4174, 0.0323, 0.7927], ["Zr", 0.3568, 0.7628, 0.6881], ["Zr", 0.8922, 0.0266, 0.7007], ["Zr", 0.3756, 0.8611, 0.5385], ["O", 0.4676, 0.6266, 0.6713], ["O", 0.5084, 0.0411, 0.8984], ["O", 0.732, 0.4569, 0.9459], ["O", 0.7566, 0.9393, 0.6682], ["O", 0.9542, 0.1048, 0.7557], ["O", 0.1254, 0.1323, 0.4733], ["O", 0.0209, 0.2845, 0.9433], ["O", 0.0803, 0.5547, 0.8699], ["O", 0.2954, 0.4947, 0.5699], ["O", 0.3175, 0.8779, 0.5968], ["Zr", 0.9625, 0.4288, 0.7387], ["O", 0.1567, 0.0543, 0.6031], ["O", 0.9757, 0.0345, 0.9098], ["O", 0.8189, 0.6792, 0.6963], ["O", 0.1304, 0.1126, 0.9785], ["O", 0.9431, 0.9623, 0.4865], ["O", 0.1688, 0.2616, 0.744], ["Zr", 0.9303, 0.7188, 0.7492], ["Zr", 0.5922, 0.9955, 0.6954], ["Zr", 0.617, 0.3711, 0.7189], ["O", 0.5338, 0.7926, 0.8738], ["Zr", 0.7836, 0.1945, 0.7768], ["Zr", 0.4179, 0.212, 0.8914], ["O", 0.0805, 0.8137, 0.8738]]}, "structure_after_r2scan": {"lattice_angstrom": [[11.361, 0.0, 0.0], [0.0, 11.361, 0.0], [0.0, 0.0, 31.557]], "sites_fractional": [["Ge", 0.0182, 0.0125, 0.4473], ["Ge", 0.2133, 0.231, 0.4522], ["Ge", 0.978, 0.5579, 0.4731], ["Ge", 0.2998, 0.7587, 0.4503], ["Ge", 0.5049, 0.9879, 0.4526], ["Ge", 0.8324, 0.2998, 0.4524], ["Ge", 0.5191, 0.5048, 0.442], ["Ge", 0.7108, 0.7191, 0.4537], ["Ge", 0.1109, 0.3729, 0.406], ["Ge", 0.3755, 0.1264, 0.4105], ["Ge", 0.1391, 0.8687, 0.41], ["Ge", 0.3853, 0.62, 0.3994], ["Ge", 0.6463, 0.3597, 0.4097], ["Ge", 0.8789, 0.1256, 0.4052], ["Ge", 0.6278, 0.8716, 0.405], ["Ge", 0.8717, 0.6216, 0.4091], ["Ge", 0.9962, 0.2466, 0.3581], ["Ge", 0.2532, 0.9998, 0.3622], ["Ge", 0.0016, 0.7502, 0.3637], ["Ge", 0.2439, 0.4971, 0.3609], ["Ge", 0.5031, 0.2512, 0.3631], ["Ge", 0.7526, 0.9999, 0.3607], ["Ge", 0.5032, 0.7543, 0.3578], ["Ge", 0.7497, 0.4968, 0.3613], ["Ge", 0.125, 0.125, 0.315], ["Ge", 0.375, 0.375, 0.315], ["Ge", 0.125, 0.625, 0.315], ["Ge", 0.375, 0.875, 0.315], ["Ge", 0.625, 0.125, 0.315], ["Ge", 0.875, 0.375, 0.315], ["Ge", 0.625, 0.625, 0.315], ["Ge", 0.875, 0.875, 0.315], ["Ge", 0.0, 0.0, 0.27], ["Ge", 0.25, 0.25, 0.27], ["Ge", 0.0, 0.5, 0.27], ["Ge", 0.25, 0.75, 0.27], ["Ge", 0.5, 0.0, 0.27], ["Ge", 0.75, 0.25, 0.27], ["Ge", 0.5, 0.5, 0.27], ["Ge", 0.75, 0.75, 0.27], ["Ge", 0.125, 0.375, 0.225], ["Ge", 0.375, 0.125, 0.225], ["Ge", 0.125, 0.875, 0.225], ["Ge", 0.375, 0.625, 0.225], ["Ge", 0.625, 0.375, 0.225], ["Ge", 0.875, 0.125, 0.225], ["Ge", 0.625, 0.875, 0.225], ["Ge", 0.875, 0.625, 0.225], ["Ge", 0.0, 0.25, 0.18], ["Ge", 0.25, 0.0, 0.18], ["Ge", 0.0, 0.75, 0.18], ["Ge", 0.25, 0.5, 0.18], ["Ge", 0.5, 0.25, 0.18], ["Ge", 0.75, 0.0, 0.18], ["Ge", 0.5, 0.75, 0.18], ["Ge", 0.75, 0.5, 0.18], ["Ge", 0.125, 0.125, 0.135], ["Ge", 0.375, 0.375, 0.135], ["Ge", 0.125, 0.625, 0.135], ["Ge", 0.375, 0.875, 0.135], ["Ge", 0.625, 0.125, 0.135], ["Ge", 0.875, 0.375, 0.135], ["Ge", 0.625, 0.625, 0.135], ["Ge", 0.875, 0.875, 0.135], ["Ge", 0.9957, 0.0063, 0.0895], ["Ge", 0.2492, 0.2477, 0.0897], ["Ge", 0.9959, 0.4987, 0.0874], ["Ge", 0.2475, 0.7522, 0.0912], ["Ge", 0.4986, 0.0041, 0.0891], ["Ge", 0.7496, 0.2521, 0.0875], ["Ge", 0.4984, 0.5034, 0.0894], ["Ge", 0.7509, 0.7468, 0.0893], ["Ge", 0.1232, 0.3694, 0.0441], ["Ge", 0.3688, 0.1225, 0.042], ["Ge", 0.1221, 0.8763, 0.0478], ["Ge", 0.3692, 0.6307, 0.0456], ["Ge", 0.6133, 0.3701, 0.0426], ["Ge", 0.8779, 0.1335, 0.0404], ["Ge", 0.6308, 0.8821, 0.0467], ["Ge", 0.8664, 0.6176, 0.0391], ["Ge", 0.0317, 0.2264, 0.9936], ["Ge", 0.2325, 0.0, 0.9989], ["Ge", 0.9788, 0.7738, 0.0042], ["Ge", 0.2579, 0.4898, 0.0039], ["Ge", 0.4615, 0.2761, 0.9977], ["Ge", 0.7662, 0.9894, 0.9997], ["Ge", 0.5109, 0.7498, 0.0051], ["Ge", 0.7091, 0.5114, 0.9945], ["O", 0.5731, 0.233, 0.8666], ["O", 0.3224, 0.1651, 0.5909], ["Zr", 0.6443, 0.8172, 0.8272], ["O", 0.4937, 0.5862, 0.5813], ["O", 0.264, 0.6596, 0.7261], ["Zr", 0.1035, 0.8154, 0.6214], ["O", 0.0284, 0.2055, 0.5609], ["O", 0.5058, 0.7933, 0.9513], ["O", 0.596, 0.0431, 0.4933], ["O", 0.8164, 0.2112, 0.5906], ["Zr", 0.8166, 0.7787, 0.6467], ["Zr", 0.0745, 0.1342, 0.901], ["Zr", 0.9415, 0.0791, 0.6013], ["O", 0.7529, 0.0921, 0.832], ["O", 0.7667, 0.2348, 0.9079], ["Zr", 0.6484, 0.6876, 0.919], ["O", 0.0325, 0.5664, 0.7224], ["Zr", 0.1371, 0.6525, 0.9119], ["O", 0.8878, 0.8939, 0.9856], ["Zr", 0.1966, 0.1425, 0.5476], ["O", 0.9096, 0.8398, 0.713], ["Zr", 0.4381, 0.3515, 0.8126], ["O", 0.3655, 0.3529, 0.8699], ["Zr", 0.4861, 0.2085, 0.6191], ["Zr", 0.3623, 0.5167, 0.6195], ["Zr", 0.689, 0.5561, 0.8035], ["O", 0.0689, 0.2525, 0.8505], ["Zr", 0.3923, 0.8814, 0.9047], ["O", 0.5846, 0.1947, 0.5696], ["O", 0.7333, 0.7635, 0.5065], ["O", 0.05, 0.7411, 0.7841], ["O", 0.2073, 0.8884, 0.6731], ["O", 0.6135, 0.2796, 0.781], ["Zr", 0.6762, 0.3658, 0.8879], ["O", 0.9454, 0.3959, 0.6743], ["O", 0.2578, 0.1592, 0.678], ["O", 0.8395, 0.5208, 0.768], ["O", 0.6027, 0.6134, 0.4697], ["Zr", 0.9148, 0.3591, 0.5609], ["O", 0.6125, 0.2099, 0.6687], ["O", 0.3831, 0.1747, 0.8207], ["O", 0.7816, 0.3052, 0.7224], ["O", 0.7112, 0.0558, 0.7341], ["Zr", 0.2606, 0.3098, 0.7055], ["O", 0.9178, 0.2799, 0.7915], ["O", 0.3254, 0.5056, 0.8032], ["Zr", 0.171, 0.6035, 0.7739], ["Zr", 0.7916, 0.3104, 0.6508], ["Zr", 0.0608, 0.5244, 0.6483], ["O", 0.7408, 0.8885, 0.8779], ["O", 0.3597, 0.3877, 0.9822], ["O", 0.9773, 0.6917, 0.4991], ["O", 0.3027, 0.9202, 0.849], ["O", 0.9844, 0.6885, 0.6405], ["Zr", 0.9015, 0.8236, 0.531], ["Zr", 0.9048, 0.8556, 0.9109], ["O", 0.6538, 0.4358, 0.6674], ["Zr", 0.7091, 0.1179, 0.5364], ["O", 0.4074, 0.8673, 0.4714], ["Zr", 0.2765, 0.0269, 0.6385], ["O", 0.2864, 0.6944, 0.5035], ["O", 0.0581, 0.0287, 0.8407], ["O", 0.4211, 0.3604, 0.6414], ["O", 0.7039, 0.6476, 0.8605], ["Zr", 0.621, 0.7039, 0.5693], ["O", 0.797, 0.7317, 0.9395], ["O", 0.8963, 0.1444, 0.6607], ["O", 0.0546, 0.8322, 0.5631], ["O", 0.5401, 0.6792, 0.7996], ["O", 0.7636, 0.7325, 0.7865], ["O", 0.4527, 0.0697, 0.7368], ["O", 0.8032, 0.7573, 0.5822], ["O", 0.6457, 0.708, 0.6333], ["O", 0.2919, 0.9184, 0.9569], ["O", 0.4601, 0.0407, 0.6428], ["O", 0.0331, 0.754, 0.952], ["O", 0.5329, 0.9332, 0.8053], ["O", 0.0354, 0.4512, 0.5927], ["O", 0.1278, 0.5098, 0.4682], ["O", 0.7043, 0.022, 0.9516], ["Zr", 0.0656, 0.1457, 0.7914], ["O", 0.409, 0.335, 0.7407], ["O", 0.1994, 0.0092, 0.7785], ["Zr", 0.1435, 0.8739, 0.8232], ["O", 0.6018, 0.5075, 0.7436], ["O", 0.0598, 0.4674, 0.7947], ["O", 0.6083, 0.632, 0.9881], ["O", 0.9466, 0.9224, 0.6382], ["O", 0.4754, 0.8426, 0.6987], ["O", 0.5017, 0.2344, 0.9467], ["O", 0.8036, 0.4251, 0.6029], ["Zr", 0.9791, 0.4059, 0.8449], ["O", 0.5564, 0.468, 0.8394], ["Zr", 0.3995, 0.6432, 0.8358], ["O", 0.8267, 0.9975, 0.5603], ["O", 0.2635, 0.727, 0.8087], ["Zr", 0.6795, 0.084, 0.8908], ["O", 0.796, 0.428, 0.8465], ["O", 0.9091, 0.4506, 0.5049], ["O", 0.1881, 0.5583, 0.9616], ["Zr", 0.6184, 0.5959, 0.685], ["O", 0.2727, 0.9968, 0.5267], ["O", 0.217, 0.6549, 0.635], ["Zr", 0.2697, 0.4881, 0.5075], ["O", 0.4218, 0.455, 0.4818], ["O", 0.3002, 0.6974, 0.8918], ["O", 0.2412, 0.291, 0.5042], ["O", 0.5146, 0.8323, 0.5561], ["O", 0.2473, 0.1207, 0.9043], ["O", 0.2119, 0.4386, 0.6666], ["O", 0.7946, 0.2429, 0.5046], ["Zr", 0.3847, 0.0224, 0.792], ["Zr", 0.3303, 0.7497, 0.6813], ["Zr", 0.8627, 0.0061, 0.7011], ["Zr", 0.345, 0.8439, 0.5414], ["O", 0.4425, 0.6109, 0.6679], ["O", 0.4959, 0.0235, 0.8951], ["O", 0.6906, 0.4935, 0.937], ["O", 0.722, 0.927, 0.6677], ["O", 0.935, 0.0778, 0.7564], ["O", 0.1141, 0.121, 0.4741], ["O", 0.0148, 0.2693, 0.9407], ["O", 0.0513, 0.5299, 0.8808], ["O", 0.2703, 0.4785, 0.5672], ["O", 0.2925, 0.8571, 0.6008], ["Zr", 0.948, 0.399, 0.7404], ["O", 0.1276, 0.0377, 0.6021], ["O", 0.9483, 0.0193, 0.9163], ["O", 0.7838, 0.6574, 0.6954], ["O", 0.1242, 0.1013, 0.9782], ["O", 0.9315, 0.9499, 0.4864], ["O", 0.1218, 0.282, 0.7444], ["Zr", 0.9028, 0.6928, 0.7473], ["Zr", 0.5618, 0.9955, 0.6951], ["Zr", 0.5883, 0.3348, 0.7206], ["O", 0.5148, 0.7657, 0.874], ["Zr", 0.7661, 0.1759, 0.7789], ["Zr", 0.4018, 0.1959, 0.8929], ["O", 0.0496, 0.7991, 0.8741]]}, "definitions": "The barrier for holes is the channel's valence edge less the insulator's, and that for electrons is the insulator's conduction edge less the channel's. By our own rule, the glass's valence edge passes over one filled level for every 20 anions, which in oxides usually puts it 0.2 to 0.7 eV under the highest, and with nitrogen can put it further. Its conduction edge passes over up to as many empty levels that are spread over fewer than ten atoms.", "run_times": ["r²SCAN and HSE06 on the channel's crystal in our DFT code (8 atoms): 44 s on 16 vCPUs (Intel Xeon).", "melt, quench and vibrations of the glass with PET-MAD, 6 runs (99 atoms): 888 to 1,535 s each on 4 vCPUs (AMD EPYC, Intel Xeon).", "r²SCAN relaxation of the glass in our DFT code, 6 runs (99 atoms): 70 to 394 s each on 16 vCPUs (AMD EPYC, Intel Xeon).", "levels of the glass in our DFT code, once with HSE06 and twice with dielectric-dependent PBE0, 6 runs (99 atoms): 195 to 486 s each on 16 vCPUs (AMD EPYC, Intel Xeon).", "melt and quench of the insulator on the channel with PET-MAD, 10 runs (227 atoms): 571 to 2,848 s each on 16 vCPUs (AMD EPYC, Intel Xeon).", "r²SCAN relaxation of the stack in our DFT code, 10 runs (227 atoms): 217 to 574 s each on 16 vCPUs (AMD EPYC, Intel Xeon)."]}